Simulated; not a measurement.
{"formula": "AgMgCo2F8", "space_group": "Amm2", "property": "relaxed structure and formation energy", "method": {"name": "r²SCAN+U (U = 2.3 eV on Co)", "program": "dft", "known_error": "On oxides and halides with a U in our tests, it missed measured formation enthalpies by 0.03 eV per atom and volumes by 1% on average. Its competing phases and elements may have used any of our builds. Put on one zero, their energies agreed within 0.13 meV per atom in nine of ten, but about one magnetic run in fifty ended in another state."}, "notes": ["A learned potential took the relaxation's first steps, and DFT finished it. No distortion of lower symmetry was looked for, except any that an order of spins or orbitals brings, so the crystal may be unstable against one.", "The hull is built from a list of measured and predicted phases of these elements, in the same method. Most of those were relaxed by a learned potential and then loosely by DFT, which in a few left the potential's cell as it was.", "The energies of the metals with a U, and of O₂, F₂ and Cl₂, each have a shift that is fitted to measured formation enthalpies.", "In our tests on fluorides of Cr and Co, the method favoured the metal's higher valence by about 0.2 eV per metal atom, which bears on the energy above the hull.", "A label such as F1 counts that element's sites, in the structure's order.", "The formation energy is relative to fcc Ag, hcp Mg, Co's fitted energy and F₂'s fitted energy.", "Our list of phases has no other structure of this formula, so none was compared.", "Its gap is called direct or indirect in the zone of the magnetic cell, which is twice as large as the crystal's primitive cell and folds its bands.", "r²SCAN+U can choose the wrong magnetic order, or give one to a crystal that really has none.", "With a U, an order of the d orbitals can distort a crystal far more than it really does."], "caution": "Some of these results are doubtful; see the notes after them.", "structure": {"cell": {"a": 6.513, "b": 6.692, "c": 6.7}, "sites": [["Ag", "2a", 0, 0, 0], ["Mg", "2b", 0.5, 0, 0.0021], ["Co", "4c", 0.2604, 0, 0.5017], ["F", "4c", 0.2803, 0, 0.2069], ["F", "4c", 0.2802, 0, 0.7969], ["F", "4d", 0, 0.1843, 0.5061], ["F", "4e", 0.5, 0.201, 0.5]], "relaxed_in": "r²SCAN+U (U = 2.3 eV on Co)", "before_relaxation": {"source": "a calculated one from the Alexandria database", "space_group": "Cmmm", "cell": {"a": 6.794, "b": 6.843, "c": 6.555}, "sites": [["Ag", "2a", 0, 0, 0], ["Mg", "2d", 0, 0, 0.5], ["Co", "4l", 0, 0.5, 0.2592], ["F", "4i", 0, 0.3208, 0], ["F", "4j", 0, 0.3009, 0.5], ["F", "8o", 0.2071, 0, 0.2818]]}}, "values": {"formation_energy_eV_per_atom": -2.44, "energy_above_hull_meV_per_atom": 43, "band_gap_eV": 0.46, "gap_is_direct": false, "least_direct_gap_eV": 0.56, "density_g_per_cm3": 4.57, "volume_Å3_per_atom": 12.17, "magnetic_order": "antiferromagnetic", "kind_of_order_is_decided_in_this_method": true, "net_moment_μB_per_formula_unit": 0.0, "dimensions_of_bonding": 3, "is_polar": false, "nearest_neighbours_Å": {"Co–F": 1.98, "Mg–F": 1.98, "Ag–F": 2.11}, "neighbours": {"Ag": "6 F (2 at 2.11, 2 at 2.28 and 2 at 2.29 Å) [AgF₆ octahedron, angles 74 to 107°]", "Mg": "6 F (4 at 1.98 and 2 at 2.00 Å) [MgF₆ octahedron]", "Co": "6 F (2 at 1.98, 2 at 2.06 and 2 at 2.10 Å) [CoF₆ octahedron, angles 72 to 103°]", "F1 and F2": "1 Co at 1.98 Å, 1 Mg at 1.98 Å and 1 Ag at 2.28 to 2.29 Å", "F3": "2 Co at 2.10 Å and 1 Ag at 2.11 Å", "F4": "1 Mg at 2.00 Å and 2 Co at 2.06 Å"}, "shortest_distances_of_other_pairs_Å": {"Co–Co": 3.12, "Ag–Mg": 3.26, "Mg–Co": 3.69, "Ag–Co": 3.74}, "lowest_mixture_of_other_formulas": [{"formula": "AgCoF4", "space_group": "P2_1/c", "share_of_atoms": 0.5, "formation_energy_eV_per_atom": -1.86, "structure_is_by_analogy": true}, {"formula": "CoF2", "space_group": "P4_2/mnm", "share_of_atoms": 0.25, "formation_energy_eV_per_atom": -2.363, "structure_is_from": "the Materials Project"}, {"formula": "MgF2", "space_group": "P4_2/mnm", "share_of_atoms": 0.25, "formation_energy_eV_per_atom": -3.849, "structure_is_from": "the Materials Project"}], "energy_above_that_mixture_meV_per_atom": 43}, "notes_on_the_results": {"notes": ["The crystal's structure is within 0.1 Å of space group Cmmm.", "The crystal's relaxation began in space group Cmmm with 12 atoms in the primitive cell, and didn't keep that symmetry.", "Through its 6 F, Ag shares edges with 2 Mg, and corners with 8 Co. Through its 6 F, Mg shares edges with 2 Ag, and corners with 8 Co. Through its 6 F, Co shares edges with 2 Co, and corners with 4 Ag and 4 Mg.", "Occupations of the d shells' natural orbitals, out of 1 for each spin, with U = 2.3 eV on Co: Co, majority 1.00 × 4, 0.99 and minority 1.00, 0.92, 0.10, 0.08, 0.04.", "The electrons with a U may settle in several states, and this is the lowest that a search found in this cell. The orbitals with a U have less symmetry than the starting structure, and the atoms were free to follow.", "The crystal has moments on Ag, which has no U, and in our tests on such compounds the gap in r²SCAN+U was typically a third of HSE06's."]}, "run_times": {"relaxation_and_ground_state": ["The learned potential PET-OMat, first guess at the structure, which DFT may not use (12 atoms): 11 s on 4 vCPUs (AMD EPYC).", "r²SCAN+U single point, 16 runs: from 11 s (12 atoms, 72 k-points, spin-polarised) to 48 s (12 atoms, 256 k-points, spin-polarised) on 4 vCPUs (AMD EPYC), summing to 6.6 min.", "r²SCAN+U single point, 13 runs (24 atoms, spin-polarised, light settings): from 11 s (72 k-points) to 26 s (90 k-points) on 16 vCPUs (AMD EPYC), summing to 3.8 min.", "r²SCAN+U search for the lowest filling of the orbitals, 3 runs (spin-polarised, light settings): from 37 s (24 atoms, 16 k-points) to 3.6 min (12 atoms, 3×3×3 k-mesh) on 4 vCPUs (AMD EPYC), summing to 7.3 min.", "r²SCAN+U relaxation, 11 runs (spin-polarised): from 11 s (12 atoms, 108 k-points, 2 steps) to 1.8 min (24 atoms, 384 k-points, 4 steps) on 16 vCPUs (AMD EPYC), summing to 8.2 min.", "r²SCAN+U single point with band energies, 2 runs (24 atoms, 384 k-points, spin-polarised): 44 s (bands at 19 k-points) and 76 s (bands at 95 k-points) on 16 vCPUs (AMD EPYC).", "Together these used 4.7 vCPU-hours."]}}